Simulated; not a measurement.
{"material": "amorphous SiO₂/largely crystalline HfO₂ with an oxide layer of 50% Ga and 50% Y", "family": "dipole layers between amorphous silica and largely crystalline hafnia", "design": {"dopant": "Ga", "codopant": "Y", "share": 50}, "added_cations_1e14_per_cm2": {"Ga": 3.63, "Y": 3.63}, "method": "Learned potentials made this structure. NEP89 quenched the two films, and PET-MAD relaxed them, and then, with every mass set to 25 u, melted the middle of the stack at 5000 K, held it at 3200 K for 4.5 ps, cooled it to 1400 K in 9 ps and then to 100 K, and relaxed it. r²SCAN at 500 eV (PAW, Γ point, dipole correction) then relaxed it for up to 12 steps, towards 0.12 eV/Å. Atoms tagged 0 stayed where the potentials put them, and those tagged 2 moved as one body. The undoped stacks' and crystalline oxides' values were calculated beforehand in the DFT code, with the same PAW files. A threshold shift is the vacuum step of a blank, which is the same stack with a layer of HfO₂, less this stack's.", "check_against_measurements": "This method missed its check: for six elements, differences between mean shifts were 0.32 V off, where 0.25 was allowed and predicting no change gives 0.44. That supports a large change's direction, and not its size. The other quantities are unchecked. No measured shift was compared for Ga. Measured with Y alone, in other stacks: −0.14 V for 0.1 nm of its oxide, and −0.22 V for 0.7 nm (Zheng et al., IEEE Transactions on Electron Devices, 2022).", "limits": "There is no silicon channel, gate metal or fixed charge, and the layer was put at the interface by hand. The potentials have no explicit long-range electrostatics. PET-MAD's energies favour large dipoles more than r²SCAN's do, so it probably exaggerates differences between layers. The slab's free faces can set its gap. The melt's height is fixed by an assumed volume for each oxide, which the added thickness mostly repeats.", "note": "This is one small glass. Its step scatters from glass to glass by 0.6 to 1.2 V, depending on the layer, so only the mean of many is a prediction. A state's shares are as the DFT code divides it among the atoms, and another division would give other shares.", "zero_of_the_shifts": "The blank only adds HfO₂ to HfO₂, which should shift nothing, yet its vacuum step lies 0.26 ± 0.05 V from that of the stack with no layer, for an unknown cause. So the zero of these shifts is unsure by about that much, and those from the blank were mostly more negative than the measured ones. This layer's mean shift is negative from the blank and positive from the stack with no layer, so the calculation doesn't show which way it moves a threshold.", "threshold_shift_of_all_cells_V": {"mean": -0.249, "standard_error": 0.071, "cells": 126, "mean_from_the_stack_with_no_layer": 0.009}, "r2SCAN": {"vacuum_step_hafnia_less_silica_eV": -0.965, "slab_gap_eV": 4.23, "highest_filled_state_shares": {"O": 0.95, "Si": 0.0, "Hf": 0.05, "Ga": 0.0, "Y": 0.0}, "lowest_empty_state_shares": {"O": 0.6, "Si": 0.1, "Hf": 0.08, "Ga": 0.17, "Y": 0.05}, "threshold_shift_V": -0.386, "largest_force_left_eV_per_angstrom": 0.108, "dopants": {"Ga": {"effective_coordination_number": 3.77, "oxygen_bond_angstrom": 1.85, "share_of_its_oxygens_on_Si": 0.2, "share_of_its_oxygens_on_Hf": 0.67}, "Y": {"effective_coordination_number": 5.44, "oxygen_bond_angstrom": 2.253, "share_of_its_oxygens_on_Si": 0.4, "share_of_its_oxygens_on_Hf": 0.55}}, "Si_O_Si_bridges": 44, "oxygens_on_one_Si": 8, "O_O_bonds": 0}, "structure_from_the_learned_potentials": {"cell_angstrom": [10.5, 10.5, 29.0], "elements": "O O O O Si O O Si O Si O Si O O O O O Si Si O O Si Si Si O Si O O O Si O O O Si Si O O O Si O Si O O Si O Si O O Si O O O O O Si O O O O O O Si O Si Si O O O Si O O Si O O Hf O O O O O Hf O Hf Hf O O O Hf Hf O Hf Hf O O Hf Hf O O O O O O O O O Hf O O Hf Hf O O O O O O O Hf O O O Hf Hf Hf O Hf Hf O O O Hf O O O Hf O O O Hf O Hf O Hf O O O O O Ga Ga O Ga Y O O Ga O O O O Y Y Y O", "tags": "11101010110011101010101001111111010100000111000000000001100111001111000111221212221211212222211111112212122121221211212111211122221221122111212211111111111111111111", "positions_angstrom": [[1.996, 10.277, 14.801], [8.09, 8.578, 9.617], [10.117, 1.589, 12.174], [5.884, 2.443, 5.656], [1.036, 0.924, 11.617], [0.564, 1.267, 5.57], [7.496, 2.028, 12.766], [8.22, 1.629, 8.456], [7.928, 6.139, 9.902], [4.891, 4.352, 12.246], [4.979, 0.571, 7.421], [3.121, 4.092, 7.838], [8.381, 1.888, 10.078], [0.675, 8.713, 10.038], [9.424, 7.998, 11.807], [8.508, 2.124, 5.416], [8.134, 10.272, 11.639], [9.2, 8.319, 6.033], [1.826, 8.036, 9.129], [8.0, 7.351, 5.427], [5.191, 0.635, 10.147], [5.835, 0.018, 8.674], [8.092, 8.73, 11.214], [1.862, 1.843, 8.933], [3.276, 1.653, 5.787], [4.599, 7.884, 9.103], [7.524, 6.186, 13.801], [3.366, 4.765, 9.269], [1.272, 4.474, 11.229], [2.495, 5.233, 10.544], [9.72, 6.11, 14.775], [1.858, 6.583, 9.857], [7.012, 6.582, 7.704], [6.606, 6.4, 10.868], [3.934, 6.487, 6.325], [3.262, 8.687, 9.569], [9.583, 1.3, 7.652], [5.411, 6.386, 5.631], [4.66, 1.943, 6.605], [0.157, 7.94, 5.384], [6.974, 6.236, 6.102], [0.831, 9.9, 12.242], [3.228, 2.156, 9.692], [8.483, 5.045, 14.531], [1.915, 0.639, 7.841], [9.534, 1.0, 6.049], [1.792, 3.168, 7.97], [2.84, 7.321, 5.466], [8.152, 7.243, 8.664], [7.395, 0.229, 8.268], [2.162, 9.77, 5.58], [4.149, 7.168, 7.767], [7.429, 4.682, 5.784], [3.195, 5.057, 6.55], [1.643, 8.293, 5.963], [7.877, 1.848, 15.953], [5.236, 6.811, 10.092], [9.048, 9.944, 5.782], [7.467, 2.858, 7.698], [6.238, 5.01, 11.586], [4.752, 2.753, 11.802], [8.502, 1.39, 11.679], [4.41, 3.12, 7.695], [1.981, 0.748, 6.196], [4.029, 1.575, 10.928], [0.838, 1.29, 10.044], [5.716, 8.944, 8.736], [3.613, 5.257, 11.779], [7.337, 3.072, 6.09], [9.196, 7.953, 7.636], [1.437, 8.235, 7.56], [0.457, 8.44, 11.615], [2.216, 0.719, 17.702], [0.556, 8.539, 19.915], [2.295, 0.5, 23.188], [0.542, 6.898, 23.613], [5.889, 3.457, 17.82], [2.298, 9.747, 21.604], [9.112, 1.006, 18.467], [5.796, 9.754, 21.601], [9.294, 0.501, 23.186], [5.795, 7.227, 21.802], [9.464, 9.867, 19.51], [5.795, 0.504, 23.185], [7.547, 5.933, 19.669], [9.48, 3.776, 14.131], [5.795, 1.977, 21.795], [7.584, 2.271, 17.976], [7.546, 8.341, 22.084], [7.546, 4.458, 23.558], [5.795, 5.753, 23.189], [0.546, 3.086, 22.086], [4.046, 4.458, 23.561], [0.447, 3.338, 19.921], [7.589, 7.388, 18.142], [0.588, 2.038, 18.284], [5.704, 8.56, 18.016], [1.186, 7.488, 12.748], [3.968, 6.933, 16.053], [2.234, 3.269, 18.066], [0.545, 4.456, 23.558], [9.296, 7.222, 21.792], [0.687, 0.569, 19.724], [7.548, 6.901, 23.611], [7.58, 8.846, 19.858], [7.546, 3.09, 22.084], [2.295, 7.219, 21.798], [9.295, 6.16, 17.872], [4.044, 8.339, 22.088], [9.314, 4.771, 19.397], [7.545, 9.708, 23.559], [0.544, 9.706, 23.555], [7.629, 3.344, 19.825], [2.295, 1.969, 21.797], [0.61, 1.962, 16.111], [4.035, 8.527, 19.975], [4.043, 6.899, 23.616], [5.819, 4.734, 19.417], [9.296, 1.972, 21.797], [4.112, 3.402, 19.951], [4.007, 0.531, 19.64], [4.068, 7.304, 18.142], [4.044, 3.09, 22.086], [0.908, 8.766, 14.47], [6.279, 0.86, 18.412], [2.348, 9.924, 19.44], [2.295, 5.75, 23.19], [5.794, 4.505, 21.603], [4.044, 1.649, 23.612], [4.046, 9.708, 23.562], [2.311, 4.667, 19.468], [7.544, 1.651, 23.61], [9.293, 9.75, 21.601], [1.059, 7.52, 15.992], [5.659, 9.844, 19.53], [9.296, 4.499, 21.6], [0.545, 1.648, 23.616], [2.195, 5.934, 17.772], [0.537, 7.309, 18.168], [4.049, 5.86, 19.552], [9.295, 5.752, 23.184], [2.354, 8.476, 18.058], [0.546, 8.336, 22.084], [2.297, 4.498, 21.605], [2.108, 4.882, 14.685], [5.16, 4.316, 13.845], [6.893, 7.766, 11.763], [4.127, 1.824, 15.771], [2.393, 1.169, 15.835], [9.507, 2.691, 15.689], [0.566, 5.863, 19.663], [2.324, 6.108, 15.923], [0.726, 5.139, 13.225], [5.88, 6.069, 17.762], [9.384, 8.641, 17.935], [8.528, 7.61, 14.739], [2.697, 1.103, 11.882], [7.343, 7.493, 16.095], [9.499, 9.078, 14.488], [9.445, 3.425, 17.657], [4.157, 2.069, 18.089], [6.23, 2.451, 14.518], [5.825, 5.956, 15.469], [7.398, 4.331, 15.496]]}, "structure_after_r2SCAN": {"cell_angstrom": [10.5, 10.5, 29.0], "elements": "O O O O Si O O Si O Si O Si O O O O O Si Si O O Si Si Si O Si O O O Si O O O Si Si O O O Si O Si O O Si O Si O O Si O O O O O Si O O O O O O Si O Si Si O O O Si O O Si O O Hf O O O O O Hf O Hf Hf O O O Hf Hf O Hf Hf O O Hf Hf O O O O O O O O O Hf O O Hf Hf O O O O O O O Hf O O O Hf Hf Hf O Hf Hf O O O Hf O O O Hf O O O Hf O Hf O Hf O O O O O Ga Ga O Ga Y O O Ga O O O O Y Y Y O", "tags": "11101010110011101010101001111111010100000111000000000001100111001111000111221212221211212222211111112212122121221211212111211122221221122111212211111111111111111111", "positions_angstrom": [[2.724, 10.105, 14.525], [8.097, 8.566, 9.642], [10.198, 1.433, 12.169], [5.884, 2.443, 5.656], [1.127, 0.863, 11.588], [0.564, 1.267, 5.57], [7.655, 2.11, 12.68], [8.22, 1.629, 8.456], [7.978, 6.14, 9.892], [4.978, 4.33, 12.242], [4.979, 0.571, 7.421], [3.121, 4.092, 7.838], [8.469, 1.88, 10.054], [0.614, 8.593, 9.992], [9.462, 8.079, 11.904], [8.508, 2.124, 5.416], [8.11, 10.28, 11.626], [9.2, 8.319, 6.033], [1.828, 7.994, 9.114], [8.0, 7.351, 5.427], [5.225, 0.626, 10.148], [5.835, 0.018, 8.674], [8.111, 8.73, 11.238], [1.862, 1.843, 8.933], [3.276, 1.653, 5.787], [4.596, 7.893, 9.101], [8.144, 6.05, 13.471], [3.503, 4.746, 9.246], [1.394, 4.33, 11.072], [2.59, 5.191, 10.479], [10.258, 5.963, 14.619], [1.92, 6.513, 9.769], [7.012, 6.582, 7.704], [6.646, 6.402, 10.845], [3.934, 6.487, 6.325], [3.246, 8.671, 9.583], [9.583, 1.3, 7.652], [5.411, 6.386, 5.631], [4.66, 1.943, 6.605], [0.157, 7.94, 5.384], [6.974, 6.236, 6.102], [1.074, 9.813, 12.146], [3.256, 2.114, 9.647], [9.025, 4.917, 14.285], [1.915, 0.639, 7.841], [9.534, 1.0, 6.049], [1.792, 3.168, 7.97], [2.84, 7.321, 5.466], [8.152, 7.243, 8.664], [7.395, 0.229, 8.268], [2.162, 9.77, 5.58], [4.149, 7.168, 7.767], [7.429, 4.682, 5.784], [3.195, 5.057, 6.55], [1.643, 8.293, 5.963], [8.487, 1.768, 15.69], [5.268, 6.847, 10.095], [9.048, 9.944, 5.782], [7.467, 2.858, 7.698], [6.258, 4.999, 11.493], [4.785, 2.774, 11.741], [8.598, 1.366, 11.636], [4.41, 3.12, 7.695], [1.981, 0.748, 6.196], [4.069, 1.587, 10.9], [0.865, 1.251, 10.034], [5.709, 8.947, 8.71], [3.634, 5.231, 11.814], [7.337, 3.072, 6.09], [9.196, 7.953, 7.636], [1.437, 8.235, 7.56], [0.513, 8.389, 11.586], [2.877, 0.586, 17.412], [1.254, 8.412, 19.61], [3.004, 0.374, 22.875], [1.252, 6.772, 23.299], [6.554, 3.304, 17.488], [3.008, 9.621, 21.29], [9.788, 0.874, 18.178], [6.505, 9.628, 21.287], [10.003, 0.375, 22.873], [6.505, 7.101, 21.488], [10.158, 9.732, 19.203], [6.504, 0.378, 22.871], [8.22, 5.806, 19.343], [10.027, 3.65, 13.906], [6.504, 1.851, 21.481], [8.254, 2.126, 17.704], [8.255, 8.215, 21.771], [8.255, 4.332, 23.244], [6.504, 5.627, 22.876], [1.256, 2.96, 21.773], [4.756, 4.332, 23.247], [1.136, 3.211, 19.614], [8.276, 7.267, 17.828], [1.257, 1.906, 17.996], [6.387, 8.433, 17.706], [1.372, 7.376, 12.549], [4.58, 6.866, 15.751], [2.909, 3.137, 17.77], [1.254, 4.33, 23.244], [10.005, 7.096, 21.478], [1.369, 0.444, 19.433], [8.258, 6.775, 23.298], [8.276, 8.712, 19.54], [8.255, 2.964, 21.77], [3.004, 7.093, 21.484], [9.976, 6.026, 17.568], [4.753, 8.213, 21.774], [9.998, 4.645, 19.089], [8.255, 9.582, 23.246], [1.253, 9.58, 23.241], [8.316, 3.22, 19.516], [3.004, 1.843, 21.483], [1.235, 1.787, 15.81], [4.731, 8.391, 19.66], [4.752, 6.773, 23.303], [6.498, 4.604, 19.089], [10.006, 1.846, 21.483], [4.814, 3.272, 19.638], [4.69, 0.385, 19.348], [4.75, 7.18, 17.863], [4.754, 2.964, 21.772], [1.526, 8.654, 14.28], [6.942, 0.723, 18.105], [3.026, 9.791, 19.138], [3.004, 5.624, 22.876], [6.504, 4.379, 21.289], [4.754, 1.523, 23.299], [4.756, 9.582, 23.248], [3.003, 4.53, 19.172], [8.253, 1.525, 23.296], [10.002, 9.624, 21.288], [1.718, 7.317, 15.708], [6.35, 9.706, 19.22], [10.005, 4.373, 21.286], [1.254, 1.522, 23.302], [2.912, 5.807, 17.517], [1.222, 7.17, 17.878], [4.746, 5.731, 19.272], [10.004, 5.626, 22.87], [3.031, 8.351, 17.751], [1.255, 8.21, 21.77], [3.007, 4.372, 21.291], [2.642, 4.615, 14.569], [5.432, 4.322, 13.793], [6.929, 7.742, 11.787], [4.722, 1.713, 15.52], [3.007, 1.026, 15.559], [10.134, 2.542, 15.421], [1.25, 5.731, 19.363], [3.008, 5.924, 15.673], [1.263, 5.02, 13.139], [6.533, 5.945, 17.439], [10.087, 8.508, 17.633], [9.177, 7.504, 14.433], [2.753, 1.137, 11.864], [7.987, 7.434, 15.788], [10.153, 9.006, 14.439], [10.124, 3.294, 17.354], [4.82, 1.924, 17.825], [6.631, 2.478, 14.532], [6.435, 5.979, 15.144], [7.906, 4.292, 15.258]]}, "run_times": ["melt and quench of 2 cells with the learned potential PET-MAD, 64 runs (164 atoms): 1,965 to 5,488 s each on 4 vCPUs (AMD EPYC, Intel Xeon).", "r²SCAN relaxation, 127 runs (164 atoms): 103 to 983 s each on 16 vCPUs (AMD EPYC, Intel Xeon).", "HSE06 single point, 4 runs (164 atoms): 441 to 606 s each on 16 vCPUs (AMD EPYC)."]}